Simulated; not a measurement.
{"formula": "In2S3", "space_group": "P-3m1", "property": "orbital make-up of the electronic states", "method": {"name": "r²SCAN+rVV10, with Löwdin's projections of the states", "program": "our DFT code", "known_error": "In our tests on 61 crystals, our DFT code and VASP agreed within 0.05 eV on a centre and 1 point on a share nine times in ten, but another choice of orbitals often changes a share by 10 to 60% of itself, and typically moves a centre by 0.1 eV, or by 0.3 for an early metal's d and 0.7 for a metal's p."}, "notes": ["Our DFT code projects the states on free atoms' orbitals, made orthogonal by Löwdin's method, and our own script averages over energy, so counts and shares are approximate.", "A shell's centre is the mean energy of the middle 80% of its filled states, over all its element's atoms, and its marks are the means around their 10% and 90% points. Its count includes its share of the bonds, so a formally empty shell has one too.", "Energies are from the valence-band top, and states are counted down to −17 eV. A shell may have gaps between its marks, so its centre is a mean and needn't be a level. Weight in a distant band can pull a mark far out, and the centre too.", "The shares of the highest filled and the lowest empty state are means over any states that are degenerate with them. Those within 0.3 eV can differ, since a flatter band nearby can outweigh that state.", "The rest of the states lies in shells that aren't named, such as most elements' outer s, or in no orbital, as between the atoms.", "These states are calculated without spin–orbit coupling, which would split In 5p."], "caution": "The crystal's structure or ground state is in some doubt; see the notes after the results.", "values": {"filled_shells": {"In 5s": {"electrons_per_atom": 0.9, "centre_eV": -5.66, "lower_mark_eV": -12.4, "upper_mark_eV": -3.1}, "In 5p": {"electrons_per_atom": 1.5, "centre_eV": null, "lower_mark_eV": null, "upper_mark_eV": -1.3}, "S 3p": {"electrons_per_atom": 4.6, "centre_eV": -2.01, "lower_mark_eV": -4.9, "upper_mark_eV": -0.4}}, "shares_within_0.3_eV_of_the_valence_band_top_percent": {"S 3p": 96, "In 5p": 1, "the rest": 3}, "shares_within_0.3_eV_of_the_conduction_band_bottom_percent": {"In 5s": 45, "S 3p": 27, "In 5p": 22, "the rest": 6}, "shares_of_the_highest_filled_state_percent": {"S 3p": 97, "the rest": 2}, "shares_of_the_lowest_empty_state_percent": {"In 5s": 46, "S 3p": 25, "In 5p": 23, "the rest": 6}}, "structure": {"cell": {"a": 3.801, "c": 9.056}, "sites": [["In", "2d", "1/3", "2/3", 0.1964], ["S", "1a", 0, 0, 0], ["S", "2d", "1/3", "2/3", 0.669]], "relaxed_in": "r²SCAN+rVV10", "starting_structure": "a calculated one from the Alexandria database"}, "ground_state": {"method": "r²SCAN+rVV10", "program": "our DFT code", "energy_above_hull_meV_per_atom": 34, "magnetic_order": "none"}, "notes_on_the_results": {"notes": ["Part of In 5p lies far down, among the s bands, which pull its lower mark down to −12.6 eV, and can pull its centre too, which comes out at −5.71 eV, so neither is given as a value.", "The remaining notes are on the crystal's structure and ground state.", "The crystal lies 34 meV per atom above another structure of this formula, a measured one (COD 4000813) in space group I4_1/amd.", "At its size, the gap in r²SCAN+rVV10 is typically 20 to 40% too narrow, by our tests, and can be under half the real one."]}, "run_times": {"this_property": ["Our DFT code, r²SCAN+rVV10 single point with density of states (5 atoms, 324 k-points, 1,734-point k-mesh for the density of states): 6 s on 16 vCPUs (AMD EPYC)."]}}